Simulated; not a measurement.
{"formula": "PbS", "space_group": "Fm-3m", "property": "the elastic constants, and the bulk, shear and Young's moduli, in a hybrid", "method": {"name": "small strains in a hybrid, starting from the crystal as relaxed in B3LYP", "program": "dft", "run_in": "B3LYP", "as_run": ["The DFT code strained the relaxed crystal in B3LYP. Its stresses are corrected for a coarse k-mesh by runs of r²SCAN."], "in_general": "The crystal is strained slightly along each independent direction, in the hybrid that relaxed it and its own magnetic order. Each cell's atoms are relaxed on a coarse k-mesh, and r²SCAN's change of stress on a fine one corrects for that, except in a magnetic or correlated insulator, or where a strain nearly closes r²SCAN's gap. The moduli are Hill's means at 0 K. The DFT code relaxes the crystal and each strained cell's atoms, and gives the stresses. Our own scripts combine them and fit the constants."}, "notes": ["The DFT code strained the relaxed crystal in B3LYP. Its stresses are corrected for a coarse k-mesh by runs of r²SCAN."], "structure": {"cell": {"a": 6.076}, "sites": [["Pb", "4a", 0, 0, 0], ["S", "4b", 0.5, 0.5, 0.5]], "relaxed_in": "B3LYP", "starting_structure": "a measured one from the Crystallography Open Database"}, "values": {"bulk_modulus_in_GPa": 52, "shear_modulus_in_GPa": 31, "Young's_modulus_in_GPa": 77}, "notes_on_the_results": {"notes": ["Elastic constants in GPa (atoms relaxed under strains of about 1%): C₁₁ = 117, C₁₂ = 19.6, C₄₄ = 22.6.", "A polycrystal, by Hill's mean: bulk modulus 52.0 GPa, shear modulus 30.9 GPa, Young's modulus 77.3 GPa, Poisson's ratio 0.25.", "Held at the hybrid's lattice and not its own, and with its atoms relaxed, r²SCAN gives a bulk modulus of 46.3 GPa and a shear modulus of 29.2 GPa."]}, "run_times": {"this_calculation": ["r²SCAN relaxation in a fixed cell for the elastic constants, 3 runs (2 atoms, 1,024 k-points, 1 step): 2 to 6 s each on 4 vCPUs (AMD EPYC), summing to 13 s.", "B3LYP relaxation in a fixed cell for the elastic constants, 2 runs (2 atoms, 5×5×5 k-mesh, 1 step): 5 to 11 s each on 16 vCPUs (AMD EPYC).", "r²SCAN single point for the elastic constants, 4 runs (2 atoms): from 2 s (5×5×5 k-mesh) to 4 s (1,024 k-points) on 4 vCPUs (AMD EPYC), summing to 11 s.", "Together these used 5.9 vCPU-minutes."]}}